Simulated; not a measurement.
{"formula": "Ba2InSn6", "space_group": "P-3m1", "property": "orbital make-up of the electronic states", "method": {"name": "r²SCAN, with Löwdin's projections of the states", "program": "our DFT code", "known_error": "In our tests on 61 crystals, our DFT code and VASP agreed within 0.05 eV on a centre and 1 point on a share nine times in ten, but another choice of orbitals often changes a share by 10 to 60% of itself, and typically moves a centre by 0.1 eV, or by 0.3 for an early metal's d and 0.7 for a metal's p."}, "notes": ["Our DFT code projects the states on free atoms' orbitals, made orthogonal by Löwdin's method, and our own script averages over energy, so counts and shares are approximate.", "A shell's centre is the mean energy of the middle 80% of its filled states, over all its element's atoms, and its marks are the means around their 10% and 90% points. Its count includes its share of the bonds, so a formally empty shell has one too.", "Energies are from the Fermi level, and states are counted down to −17 eV. A shell may have gaps between its marks, so its centre is a mean and needn't be a level. Weight in a distant band can pull a mark far out, and the centre too.", "Densities of states are of both spins, and are converged to about 5%, except beside narrow peaks and in dips. Those at the Fermi level are averaged over about 0.1 eV, so beside a steep edge they take in its tail.", "The rest of the states lies in shells that aren't named, such as most elements' outer s, or in no orbital, as between the atoms. Most metals' empty p shells aren't projected on, so their neighbours' counts and shares take in part of that weight.", "The empty d shell of Ba is projected on for the shares, and not for the counts.", "The d shell of Ba is wide enough to take in part of the neighbours' states, so its weight at the Fermi level can be too high.", "These states are calculated without spin–orbit coupling, which would split Ba 5p, In 5p and Sn 5p.", "The remaining notes are on the crystal's structure and ground state.", "r²SCAN puts grey tin, the reference for Sn, about 0.1 eV per atom too far below white tin, the metal (against the real difference in Mehl et al., arXiv:2010.07168). So a metal's formation energy can be about 0.1 eV too high for each Sn atom, as our fit to measured intermetallics also finds, with a wide scatter. That changes its energy above the hull only where elemental Sn is a competing phase."], "values": {"filled_shells": {"Ba 5p": {"electrons_per_atom": 6.0, "centre_eV": -14.33, "lower_mark_eV": -14.4, "upper_mark_eV": -14.0}, "In 5s": {"electrons_per_atom": 1.3, "centre_eV": -5.41, "lower_mark_eV": -8.5, "upper_mark_eV": -1.2}, "In 5p": {"electrons_per_atom": 2.0, "centre_eV": -3.59, "lower_mark_eV": -8.5, "upper_mark_eV": -0.9}, "Sn 5s": {"electrons_per_atom": 1.6, "centre_eV": -7.17, "lower_mark_eV": -9.7, "upper_mark_eV": -2.7}, "Sn 5p": {"electrons_per_atom": 2.8, "centre_eV": -2.85, "lower_mark_eV": -7.6, "upper_mark_eV": -0.7}}, "states_at_the_fermi_level_per_eV_per_atom": 0.41, "mean_states_per_eV_per_atom_in_ranges_from_the_fermi_level": {"−1.5 to 0 eV": 0.41, "−0.3 to 0 eV": 0.39, "0 to 0.3 eV": 0.45, "0 to 1.5 eV": 0.56}, "shares_at_the_fermi_level_percent": {"Sn 5p": 59, "Ba 5d": 18, "Sn 5s": 8, "In 5p": 7, "In 5s": 4, "the rest": 5}, "states_at_the_fermi_level_per_eV_per_atom_of_its_element": {"Ba 5d": 0.33, "In 5s": 0.13, "In 5p": 0.25, "Sn 5s": 0.05, "Sn 5p": 0.36}}, "structure": {"cell": {"a": 7.116, "c": 6.388}, "sites": [["Ba", "2d", "1/3", "2/3", 0.1516], ["In", "1a", 0, 0, 0], ["Sn", "6i", 0.1845, 0.8155, 0.6582]], "relaxed_in": "r²SCAN", "starting_structure": "a calculated one from the Alexandria database"}, "ground_state": {"method": "r²SCAN", "program": "our DFT code", "energy_above_hull_meV_per_atom": 46, "magnetic_order": "none"}, "notes_on_the_results": {"notes": ["Within 1.5 eV of the Fermi level the density of states, per eV and atom and averaged over about 0.1 eV, is highest (0.84) at +1.30 eV. Within 1.5 eV of the Fermi level it is lowest (0.37) at −0.25 eV."]}, "run_times": {"this_property": ["Our DFT code, r²SCAN single point with density of states, 2 runs (9 atoms, 6×6×6 k-mesh, 11×11×11 k-mesh for the density of states): 20 to 21 s each on 16 vCPUs (AMD EPYC).", "Of these, the runs added for the analysis of the shells (methods run: r²SCAN) used 5.3 vCPU-minutes.", "Of these, the runs added for the analysis of the Fermi level (methods run: r²SCAN) used 5.6 vCPU-minutes.", "A calculation may also rest on runs that weren't added for it."]}}